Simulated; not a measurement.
{"formula": "YCl3", "space_group": "C2/m", "property": "relaxed structure and ground state", "method": {"name": "LDA", "program": "dft", "in_general": "The crystal is relaxed with density functional theory in a plane-wave PAW code, using LDA, the local density approximation, with spin. DFT starts from a learned potential's guess (PET-MAD or PET-OMat) where that lies near the starting structure, and from the starting structure too where the guess goes far. A few collinear magnetic orders are tried wherever a moment survives, and the relaxation keeps the starting symmetry unless such an order lowers it. All this is at 0 K, for perfectly ordered crystals, without zero-point energy, spin–orbit coupling, a Hubbard U or long-range dispersion forces.", "caveats": ["Its PAW files were made for PBE, and in tests two programs' LDA formation energies typically differed by 0.01 eV per atom, and by 0.02 in oxides."]}, "structure": {"cell": {"a": 6.765, "b": 11.621, "c": 6.15, "beta": 111.29}, "sites": [["Y", "4g", 0, 0.1666, 0], ["Cl", "4i", 0.2176, 0, 0.2607], ["Cl", "8j", 0.2382, 0.1784, 0.7499]], "relaxed_in": "LDA", "starting_structure": "a measured one from the Crystallography Open Database", "before_relaxation": {"space_group": "C2/m", "cell": {"a": 6.92, "b": 11.94, "c": 6.44, "beta": 111}, "sites": [["Y", "4g", 0, 0.166, 0], ["Cl", "4i", 0.211, 0, 0.247], ["Cl", "8j", 0.229, 0.179, 0.76]]}}, "values": {"volume_Å3_per_atom": 28.16, "density_g_per_cm3": 2.88, "formation_energy_eV_per_atom": -2.493, "band_gap_eV": 4.26, "least_direct_gap_eV": 4.41, "magnetic_order": "none"}, "measured": ["Measured at an unlisted temperature: a = 6.920 Å, b = 11.940 Å, c = 6.440 Å and β = 111.00° (Templeton and Carter, Journal of Physical Chemistry 58, 940, 1954; COD 1528118). The relaxed volume is 9.3% smaller. In the measured cell, the relaxed fractional coordinates put every atom within 0.11 Å of its measured place."], "notes_on_the_results": {"notes": ["Relaxed YCl₃: space group C2/m, 8 atoms in the primitive cell, 28.16 Å³ per atom, 2.88 g/cm³", "Neighbours: Y has 6 Cl at 2.60 Å [YCl₆ octahedron, angles 83 to 94°]. Cl1 has 2 Y at 2.60 Å (96° apart). Cl2 has 2 Y at 2.60 Å (97° apart). The shortest Y–Y distance is 3.87 Å.", "The strongest bonds, judged by their lengths, form layers, and the shortest contact between those is Cl–Cl at 3.55 Å.", "Formation energy: −2.493 eV per atom, from hcp Y (space group P6_3/mmc) and Cl₂ molecules.", "Magnetism: no moments survive from a start with parallel spins.", "Band gap (LDA): 4.26 eV, indirect, from Γ to the zone-boundary point k = (0, 1, 0). The least direct gap is 4.41 eV, at the zone-boundary point k = (0, 1, 0). Here k is in the reciprocal axes of the conventional cell."]}, "run_times": {"this_calculation": ["LDA single point (8 atoms, 36 k-points, spin-polarised): 8 s on 4 vCPUs (AMD EPYC).", "LDA relaxation (8 atoms, 36 k-points, 7 steps): 11 s on 4 vCPUs (AMD EPYC).", "LDA relaxation (8 atoms, 180 k-points, 2 steps): 6 s on 16 vCPUs (AMD EPYC).", "LDA single point with band energies, 2 runs (8 atoms, 40 k-points): 4 s (bands at 10 k-points) and 13 s (bands at 97 k-points) on 4 vCPUs (AMD EPYC).", "Together these used 4.0 vCPU-minutes."]}}